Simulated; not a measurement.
{"formula": "Fe3Ir", "space_group": "R-3m", "property": "Bader charges", "method": {"name": "r²SCAN, with Bader's analysis of the density", "program": "our DFT code", "known_error": "In our tests on over 100 crystals, our DFT code's and VASP's mean charges of an element differed by 0.01 e in the median, and by about 0.3 e at most, in perchlorates, where our DFT code's match a calculation with all the electrons."}, "notes": ["A Bader charge is not an oxidation state: in a salt it's usually smaller, and in an alloy it also counts how the atoms share the space.", "Our own script averages the atoms' charges, and gives any maximum of the density on a bond between two like atoms of a non-metal or metalloid to those atoms.", "Electrons between the atoms, as in an electride, count as an atom's unless the density has a maximum there.", "The values leave out spin–orbit coupling.", "The remaining notes are on the crystal's structure and ground state.", "r²SCAN puts the magnetic metals Cr, Fe and Co too low in energy beside many of their compounds, so one that has been made can seem unstable, most of all where that element is among its competing phases.", "The magnetic orders were compared without spin–orbit coupling, which is strong on Ir, and can change which is lowest.", "r²SCAN can give a metal moments that are too large, or that the real one lacks, and can choose the wrong order."], "values": {"mean_charges_e": {"Fe": 0.34, "Ir": -1.01}, "mean_basin_volumes_Å3": {"Fe": 11.1, "Ir": 17.9}}, "structure": {"cell": {"a": 8.215, "c": 2.633}, "sites": [["Fe", "9d", 0.5, 0, 0.5], ["Ir", "3b", 0, 0, 0.5]], "relaxed_in": "r²SCAN", "starting_structure": "a calculated one from the Alexandria database"}, "ground_state": {"method": "r²SCAN", "program": "our DFT code", "energy_above_hull_meV_per_atom": 57, "magnetic_order": "ferromagnetic"}, "notes_on_the_results": {"notes": ["The remaining notes are on the crystal's structure and ground state.", "The crystal lies 57 meV per atom above another structure of this formula, one built by analogy with a form of Fe₃Co, in space group P4/mmm."]}, "run_times": {"this_property": ["Our DFT code, r²SCAN single point with Bader charges (4 atoms, 4,394 k-points, spin-polarised): 29 s on 16 vCPUs (AMD EPYC)."]}}